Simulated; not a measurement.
{"formula": "CsEu2I5", "space_group": "P2_1/c", "property": "band gap and magnetic moments under pressure", "method": {"name": "r²SCAN+rVV10, from cells of slightly less and more volume with the shape and atoms relaxed, at 0 K", "program": "dft", "known_error": "In our tests of r²SCAN on nine mostly stiff crystals without moments, the gap's dE/d ln V was on average 1.0 eV from the measured one and its dE/dP 7 meV per GPa, though a soft crystal's error per GPa can be many times that, and those tests say nothing of a magnet's slopes."}, "notes": ["The slopes leave out spin–orbit coupling, which can change them.", "The remaining notes are on the crystal's structure and ground state.", "r²SCAN can make the volume of a compound of divalent Eu 5% too small.", "r²SCAN puts europium's filled 4f states too high, so the real gap may be much wider than r²SCAN's.", "With spin–orbit coupling a gap in r²SCAN+rVV10 is usually too narrow, so it needn't be nearer the real one than the gap without.", "r²SCAN+rVV10 can choose the wrong magnetic order, or give one to a crystal that really has none."], "caution": "The crystal's structure or ground state is in some doubt; see the notes after the results.", "structure": {"cell": {"a": 10.152, "b": 9.023, "c": 14.123, "beta": 90.41}, "sites": [["Cs", "4e", 0.0071, 0.0612, 0.3326], ["Eu", "4e", 0.2547, 0.5761, 0.4926], ["Eu", "4e", 0.4983, 0.5328, 0.1802], ["I", "4e", 0.0398, 0.1789, 0.0728], ["I", "4e", 0.2779, 0.6842, 0.7178], ["I", "4e", 0.2863, 0.1568, 0.8142], ["I", "4e", 0.291, 0.5439, 0.9975], ["I", "4e", 0.4562, 0.1642, 0.0958]], "relaxed_in": "r²SCAN+rVV10", "starting_structure": "a calculated one from the Materials Project"}, "values": {"gap_slope_with_pressure_meV_per_GPa": -111, "gap_slope_with_log_volume_eV": 2.3, "least_direct_gap_slope_with_log_volume_eV": 2.32, "log_moment_slope_with_log_volume": 0.0, "hydrostatic_bulk_modulus_GPa": 20.7}, "ground_state": {"method": "r²SCAN+rVV10", "program": "dft", "energy_above_hull_meV_per_atom": 0, "band_gap_eV": 1.46, "band_gap_with_spin_orbit_eV": 1.14, "magnetic_order": "ferromagnetic", "kind_of_order_is_decided_in_this_method": false}, "notes_on_the_results": {"notes": ["With 2% less and more volume (steps of 0.02 in ln V), and the shape and atoms relaxed, in the same magnetic order, the pressure changes by +0.43 and −0.39 GPa, which is a bulk modulus of 20.7 GPa. Each 1% of volume changes a by 0.25%, b by 0.36% and c by 0.39%, and the angles too.", "The r²SCAN+rVV10 gap changes by −47 meV when squeezed and by +45 meV when stretched, so dE/d ln V is 2.30 eV and dE/dP is −111.3 meV per GPa.", "The gap stays direct, so the least direct gap has nearly the same slope.", "The integral of the spin density's size, which is 1.79 μB per atom, changes by +0.01% when squeezed and by −0.01% when stretched, so d ln m/d ln V is 0.00. The net moment doesn't change.", "The remaining notes are on the crystal's structure and ground state.", "The magnetic order is undecided, since the lowest states are too close to rank with confidence.", "The gap depends on the order: in r²SCAN+rVV10 and on the same k-points, another state, with opposed spins and no net moment, has a gap that is 0.06 eV wider.", "The ground state's band edges weren't searched for again with spin–orbit coupling, so its gap with that may be too wide."]}, "run_times": {"this_property": ["r²SCAN+rVV10 relaxation in a fixed cell, 7 runs (32 atoms, 36 k-points, spin-polarised): from 3.1 min (3 steps) to 10 min (4 steps) on 16 vCPUs (Intel Xeon), summing to 36 min.", "r²SCAN+rVV10 single point with band energies, 3 runs (32 atoms, 36 k-points, bands at 33 k-points, spin-polarised): 2.1 to 3.7 min each on 16 vCPUs (Intel Xeon), summing to 9.3 min.", "Together these used 12 vCPU-hours."]}}